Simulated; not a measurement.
{"film": "amorphous In–Ga–Zn oxide (In:Ga:Zn = 1:4:1)", "defect": "an oxygen vacancy", "series": "Oxygen vacancies in amorphous In–Ga–Zn oxide (In:Ga:Zn = 1:4:1), from site to site", "method": "Plane-wave PAW DFT in our DFT code, at the one k-point (¼, ¼, ¼) and at the film's own fixed lattice. r²SCAN found the structures, with the middle of a smooth cutoff at 330 eV in the searches and then at 540 eV. HSE06, DD-PBE0 and HISS are single points at those structures, at 510 eV. DD-PBE0 has 1/ε∞ = 0.294 of exact exchange, by the film's calculated ε∞, and HISS is a double range-separated hybrid. An even number of electrons was relaxed without spin, and then tested for a lower magnetic state in r²SCAN, but in the hybrids only at saddles with a narrow gap. \"HSE06, relaxed\" is no single point, but has each structure converged again in HSE06. At each charge DFT relaxed starting structures about the site, and for a full shell that stayed there a learned potential proposed more. The lowest form at the site was taken, which needn't be the lowest in the cell. Where hops were searched, it then settled, step by step, into any lower minimum that it reaches with its electrons kept, either over less than 0.2 eV or, if that minimum is no hop away, by a way no higher than its lowest hop. Values are for the settled form unless they say otherwise. A vacancy lies at that O site of the perfect film which is left over when all O are matched to those by the least movement, so it can move while trapped electrons stay on some of the same metals. An ionised one often settles at another site, and its main level then includes that move. Annealing, which wasn't done, would let an ionised one find lower sites and the glass close up further about it, and so raise its levels. A formation energy has the Fermi level at the conduction edge, counts O from ½O₂ and H from ½H₂ at rest, and has Kumagai and Oba's correction for a charge's images. A level (q/q′) is the Fermi level at which those charges tie. Levels are counted from the same method's conduction edge in the perfect cell, with its atoms at rest, so a negative one is in the gap and a positive one in the band. That edge is at Γ, from a 2×2×2 mesh. Electrons that spread over more than a quarter of the atoms are the band's, and give no value. Atoms' shares and charges, lengths and harmonic wavenumbers are r²SCAN's. A free energy adds the ideal gas and three modes for each atom that comes or goes, and no other change in the film's vibrations or edges. To see whether the glass itself had relaxed, each full shell's form was undone, with any missing O put back in the best of up to 25 holes. A form one hop away wasn't, and may include such a gain. It's the end of one of the lowest few hops, and others may end lower. In, Ga and Zn count as bonded to O within 2.65, 2.35 and 2.5 Å, and to H within 2.45, 2.2 and 2.25. A bond to O is broken or made if it passes that by 0.15 Å on both sides. Coordinates are in Å from the O, the vacant site, the H or the middle of two H.", "film's_making": "The film is modelled by 8 cubic, periodic and stoichiometric cells of 174 atoms, with no surface and no hydrogen of their own. A learned potential cooled each from a melt, at 10 K/ps from 1,900 to 700 K, at no pressure. r²SCAN relaxed the cells to zero pressure, though a cube keeps a shear stress of about 1 GPa, and aged them: it put a vacancy (neutral, and +2) or a proton at each O, or a hydride beside each metal atom, relaxed, undid that and relaxed again, and kept any form that was over 0.04 eV lower with no O–O or metal–metal bond. A wider search can still find lower ones. A sputtered or ALD film isn't made so, and its structure may differ.", "known_errors": "At 34 sites r²SCAN's search was repeated with twice the effort and another seed. Of their 60 forms, 49 kept their energy within 0.05 eV. Seven came out lower, by up to 0.4 eV (about 30% of r²SCAN's gap), and four higher, by up to 0.75. Forms in five compositions were relaxed again in cells eight times as large, in r²SCAN at the lower cutoff and with no new search. Some bare vacancies then gave their electrons to the band, and fell by 0.4 to 1.5 eV (30% of r²SCAN's gap or more), so the small cell can hold forms that a film wouldn't. They were all three neutral ones whose filled level lay within 0.3 eV of the conduction edge, three of 13 from there to 0.7, and seven of nine at +1 within 0.6, but none of 13 deeper forms. With electrons kept at the defect, 39 levels moved by 0.05 eV (root mean square; 4% of that gap), and 81 formation energies by 0.06, but 20 others, in which more than five atoms move over 0.5 Å, by 0.18 (15%). At the same structures, 16 r²SCAN levels differed in VASP by 0.04 eV, and 40 formation energies by 0.07 (root mean squares; 3 and 5% of the gap). From each method's conduction edge, 29 levels lay on average 0.57 eV higher in r²SCAN than in the RPA with G₀W₀'s edge, and 0.40 higher in HSE06 (19 and 14% of G₀W₀'s gap). DD-PBE0's and HISS's differed from the RPA's by 2 and 5% of it (root mean squares), though their gaps are 17% wider. Where the ionised vacancy barely stays at its site, how far it settles depends on the search. ", "lab_check": "We found no measured thermodynamic level or formation energy of this defect in an amorphous film, so those and their trends with composition are unchecked. In crystalline ZnO, each method makes the vacancy deep, with no stable +1 charge, as is observed. Its filled level's depth there was 32% (1.0 eV) less than its absorption peak's energy in HSE06, which misses our bar of 0.8 eV, and 9 to 11% less in DD-PBE0 and HISS. With no bar set, 53 neutral vacancies' filled levels in amorphous InGaZnO₄ were compared with the mean optical depths of states in two sorts of transistor, which were put down to vacancies only by comparison with DFT. On average HSE06's were 17 and 31% too shallow, DD-PBE0's 36 and 13% too deep, and HISS's within 15%. HSE06's gap of amorphous InGaZnO₄ is 21% under measured ones, and DD-PBE0's and HISS's are 8 to 9% over.", "cell": {"atoms": "In12 Ga48 Zn12 O102", "side_Å": 12.89, "film's_density_g/cm³": 5.53}, "site": "cell 7, site 89 (Ga2), an O that was chosen at random, apart from its cell's others", "that_O_in_the_perfect_film": {"its_metals_(and_how_many_O_each_has)": "Ga at 1.85 Å (5 O), Ga at 1.88 Å (5 O)", "Bader_charge_e": -1.32, "electron's_potential_energy_over_the_mean_at_O_eV": 0.58, "atoms_within_3.5_Å_xyz": "O 0.00 0.00 0.00; Ga -0.99 1.25 0.93; Ga 0.01 -1.58 1.03; Zn 0.53 -1.89 -1.87; O 1.81 -1.06 1.75; Ga 1.39 1.20 -2.06; O 0.56 1.92 2.03; O -2.80 0.48 0.31; O -1.87 -2.15 0.55; Zn -2.60 -0.98 -1.12; O 0.64 -0.27 -2.93; O 0.50 -2.97 -0.21; Ga 3.04 -0.26 0.58; O 2.92 -0.10 -1.22; O -1.51 2.86 0.11; O -1.80 1.04 2.69; O -0.69 -1.80 2.81; O 2.01 2.60 -1.06; O -2.39 0.57 -2.44; O -1.46 -2.36 -2.09"}, "cell's_gap_eV": {"r²SCAN": 1.79, "HSE06": 2.99, "DD-PBE0": 4.14, "HISS": 3.94, "HSE06, relaxed": 3.04}, "calculated_static_permittivity_in_the_correction": 11.9, "charges": [{"charge": "+2", "starting_structures": "31, of which 5 went to another place or bonding", "has_settled_at_another_O_site": {"its_metals_(and_how_many_O_each_has)": "Ga at 1.89 Å (4 O), Ga at 1.92 Å (5 O), Zn at 2.07 Å (4 O), Zn at 2.10 Å (5 O)", "Bader_charge_e": -1.3, "electron's_potential_energy_over_the_mean_at_O_eV": -0.08}, "from_the_chosen_site_Å": 6.17, "film's_change": {"furthest_move": "O by 2.93 Å", "move_over_0.5_Å": "3 O, 2 Ga and 1 Zn", "bonds_broken": "5 Ga–O and 4 Zn–O", "bonds_made": "5 Ga–O and 3 Zn–O"}, "atoms_within_3.5_Å_xyz": "O -1.64 -0.21 -0.59; Ga -0.92 -1.71 0.20; Zn 1.63 0.65 1.66; O 0.38 -0.51 2.55; O -0.16 -2.30 -1.48; Ga 0.47 -0.95 -2.64; O 1.65 2.27 0.59; Zn -2.53 1.34 0.17; O 2.67 -0.75 0.74; O 0.52 -2.75 0.96; O 2.01 0.02 -2.39; O -1.42 2.83 0.63; Zn -2.24 -0.19 -2.42; O -0.63 0.37 -3.35; O -2.32 -2.12 1.39", "formation_energy_eV": {"r²SCAN": 3.43, "HSE06": 3.72, "DD-PBE0": 4.74, "HISS": 4.77, "HSE06, relaxed": 3.75}, "of_which_the_images'_correction_in_r²SCAN_eV": 0.4, "formation_energy_at_the_chosen_site,_before_it_settles_eV": {"r²SCAN": 4.36, "HSE06": 4.54, "DD-PBE0": 5.53, "HISS": 5.51, "HSE06, relaxed": 4.57}}, {"charge": "+1", "starting_structures": "5, of which 1 gave electrons to the conduction band", "trapped_electrons": {"of_the_highest_filled_level": "Ga with 4 O has 35% (and gains 0.51 e), Ga with 5 O has 5% (and gains 0.06 e)", "closest_of_those_metals": "Ga–Ga at 3.46 Å, against 3.00 in the perfect film"}, "film's_change": {"furthest_move": "O by 0.62 Å", "move_over_0.5_Å": "1 O and 1 Ga", "bonds_broken": "1 In–O", "bonds_made": "1 Ga–O"}, "trapped_electrons'_Kohn–Sham_level_eV": {"r²SCAN": -0.67, "HSE06": -1.19, "DD-PBE0": -2.17, "HISS": -1.71, "HSE06, relaxed": -1.21}, "formation_energy_eV": {"r²SCAN": 4.45, "HSE06": 4.51, "DD-PBE0": 5.06, "HISS": 5.22, "HSE06, relaxed": 4.54}, "of_which_the_images'_correction_in_r²SCAN_eV": 0.12}, {"charge": "0", "starting_structures": "40", "trapped_electrons": {"of_the_highest_filled_level": "Ga with 4 O has 21% (and gains 0.60 e), Ga with 4 O has 20% (and gains 0.61 e)", "closest_of_those_metals": "Ga–Ga at 2.54 Å, against 3.00 in the perfect film"}, "film's_change": {"furthest_move": "O by 0.56 Å", "move_over_0.5_Å": "1 O", "bonds_broken": "1 In–O and 1 Ga–O", "bonds_made": "1 Ga–O"}, "atoms_within_3.5_Å_xyz": "Ga -0.15 -1.33 1.01; Ga -0.97 1.06 0.97; O 1.79 -1.07 1.69; Zn 0.52 -1.88 -1.91; O 0.58 1.88 2.04; O 0.44 -2.83 -0.20; O -2.84 0.43 0.31; O -1.95 -2.15 0.54; Ga 1.38 1.33 -2.24; O 0.62 -0.22 -2.90; Zn -2.70 -1.00 -1.14; O -1.46 2.75 0.17; Ga 3.09 -0.27 0.57; O 2.94 -0.12 -1.22; O -2.36 0.57 -2.40; O -0.68 -1.86 2.81; O -1.83 1.01 2.73; O 2.02 2.58 -1.10; O -1.48 -2.35 -2.10", "trapped_electrons'_Kohn–Sham_level_eV": {"r²SCAN": -1.35, "HSE06": -2.05, "DD-PBE0": -3.08, "HISS": -2.7, "HSE06, relaxed": -2.06}, "formation_energy_eV": {"r²SCAN": 3.94, "HSE06": 3.72, "DD-PBE0": 3.78, "HISS": 4.02, "HSE06, relaxed": 3.71}, "a_lower_form_one_hop_away": {"hop": "the vacancy moves", "barrier_in_r²SCAN_eV": 1.05, "formation_energy_eV": {"r²SCAN": 3.51, "HSE06": 3.32, "DD-PBE0": 3.42, "HISS": 3.77, "HSE06, relaxed": 3.31}}}], "level_(+2/0)_from_the_conduction_edge_eV": {"r²SCAN": 0.25, "HSE06": 0.0, "DD-PBE0": -0.48, "HISS": -0.37, "HSE06, relaxed": -0.02}, "that_level_with_the_lower_forms_one_hop_away_eV": {"r²SCAN": 0.04, "HSE06": -0.2, "DD-PBE0": -0.66, "HISS": -0.5, "HSE06, relaxed": -0.22}, "stable_charge_at_the_conduction_edge,_before_any_hop": {"r²SCAN": "+2", "HSE06": "+2", "DD-PBE0": "0", "HISS": "0", "HSE06, relaxed": "0"}, "those_methods_agree_on_it": false, "levels_with_every_charge_at_the_chosen_site_eV": {"(+2/0)": {"r²SCAN": -0.21, "HSE06": -0.41, "DD-PBE0": -0.87, "HISS": -0.74, "HSE06, relaxed": -0.43}, "(+2/+1)": {"r²SCAN": 0.09, "HSE06": -0.03, "DD-PBE0": -0.47, "HISS": -0.29, "HSE06, relaxed": -0.04}, "(+1/0)": {"r²SCAN": -0.52, "HSE06": -0.79, "DD-PBE0": -1.27, "HISS": -1.2, "HSE06, relaxed": -0.82}}, "correlation_energy_U_there,_the_second_electron's_level_less_the_first's_eV": {"r²SCAN": -0.61, "HSE06": -0.76, "DD-PBE0": -0.8, "HISS": -0.91, "HSE06, relaxed": -0.79}, "notes": ["In HSE06, the other charge is the stable one after that hop."], "note_on_the_runs": "A run of rough relaxations has up to four, with the time of all and the steps of the longest.", "run_times": ["rough r²SCAN relaxations of a search, in our DFT code, 21 runs (173 to 174 atoms): 36 to 336 s each on 8 vCPUs (AMD EPYC).", "relaxations with a learned potential, and not DFT, 2 runs (173 atoms): 3 to 4 s each on one shared H100.", "rough r²SCAN relaxations of a search, in our DFT code, 26 runs (173 to 174 atoms): 95 to 1,001 s each on 4 vCPUs (AMD EPYC, Intel Xeon).", "r²SCAN relaxation and single point, in our DFT code, 4 runs (173 atoms): 187 to 1,399 s each on 8 vCPUs (AMD EPYC, Intel Xeon).", "single points in HSE06, DD-PBE0, HISS, with the search for lower states, in our DFT code, 2 runs (173 atoms): 2,284 to 2,967 s each on 16 vCPUs (Intel Xeon).", "HSE06 relaxation and single point, in our DFT code, 2 runs (173 atoms): 24 to 57 s each on one H100.", "single points in HSE06, DD-PBE0, HISS, with the search for lower states, in our DFT code, 2 runs (173 atoms): 40 to 130 s each on one H100.", "HSE06 relaxation and single point, in our DFT code, 2 runs (173 atoms): 481 to 1,152 s each on 16 vCPUs (AMD EPYC, Intel Xeon).", "the molecule O₂ in each method, in our DFT code (2 atoms): 68 s on one H200.", "r²SCAN force constants by finite differences, in our DFT code (174 atoms): 170 s on 8 vCPUs (AMD EPYC).", "rough r²SCAN relaxations of a search, in our DFT code (174 atoms): 8 s on one H200.", "r²SCAN relaxation and single point, in our DFT code (174 atoms): 13 s on one H200.", "single points in HSE06, DD-PBE0, HISS, with the search for lower states, in our DFT code (174 atoms): 37 s on one H200.", "HSE06 relaxation and single point, in our DFT code (174 atoms): 23 s on one H200.", "single points in r²SCAN, HSE06, DD-PBE0, HISS, with the search for lower states, in our DFT code (174 atoms): 114 s on one H200.", "single points in HSE06, with the search for lower states, in our DFT code (174 atoms): 35 s on one H200."]}